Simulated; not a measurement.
{"material": "A free film of polar orthorhombic (Pca2₁) ZrO2 with (001) faces, 6 layers of cations thick, at its crystal's own lattice, with 1 × (H2O taken up) on each face of the cell", "series": ["A free film of polar orthorhombic (Pca2₁) ZrO2 with (001) faces, 6 layers of cations thick, at its crystal's own lattice, with both faces ended alike. What changes is the ending.", "A free film of a compound in the phase polar orthorhombic (Pca2₁) with (001) faces, 6 layers of cations thick, at its crystal's own lattice, with 1 × (H2O taken up) on each face of the cell. What changes is the compound.", "A free film of ZrO2 with faces that come from the fluorite cube's {100}, 6 layers of cations thick, at its crystal's own lattice, with 1 × (H2O taken up) on each face of the cell. What changes is the phase and its face.", "A free film of polar orthorhombic (Pca2₁) ZrO2 with (001) faces, 6 layers of cations thick, at its crystal's own lattice, with n × (H2O taken up) on each face of the cell. What changes is the number n.", "A free film of polar orthorhombic (Pca2₁) ZrO2 with (001) faces, 6 layers of cations thick, at its crystal's own lattice, with 1 × (H2O taken up) on each face of the cell. What changes is what cancels the polarisation's bound charge."], "method": "Plane-wave PAW DFT in VASP 6.6.1, with static nuclei and a 600 eV cutoff, on a neutral periodic film of Zr12O26H4 with 14 Å of vacuum and a dipole correction. It was cut from the crystal's r²SCAN+rVV10 structure (indexed on a cell of 5.273, 5.062 and 5.085 Å at 90.0°, 90.0° and 90.0°), with a face of 5.062 × 5.273 Å at 90.0°. Energies are on a 2×2 k-mesh that is shifted off Γ. Levels are on a 2×2 one with Γ, which can miss a band's edge, and so are HSE06's energies, as differences from r²SCAN+rVV10's. One-shot HSE06 is HSE06's energy and levels on r²SCAN+rVV10's orbitals, without self-consistency. There is no vibrational energy, substrate or electrode. The learned potential PET-MAD, with an electrostatic term of ours, relaxed 1027 arrangements of a face on 1 cut of the crystal, with the inside held, and then 80 whole films. It also relaxed 3 starts made from the forms that like films take at another thickness or strain, in a smaller cell or in a like compound. This film comes from such a start. With steps from PET-MAD, r²SCAN+rVV10 relaxed 6 structures, and this is the lowest. The others ended +0.07, +0.13, +0.15, +0.22 and +1.10 eV from it. One that only DFT keeps may have little or no barrier against leaving its phase. No larger cell was searched, and no other phase unless this film or a like one fell into it. Every atom was free, with no symmetry. The other functionals' values are single points on that structure and on its crystal's. By our own marks, a film keeps its phase if at most a twentieth of its middle layers' bonds break, as few are new, and as vectors they lie within 0.35 Å of the crystal's on average. A bond that moves by over 1.2 Å counts as broken.", "known_errors": ["r²SCAN+rVV10's adsorption energies of water, with no vibrations, against 10 heats measured on oxides' powders: 39% off on average (our mark is 25%), and 10 are too large in size; the changes between them are 59% off (mark 50%), and 26 of 33 go the right way. This missed our marks.", "r²SCAN+rVV10's adsorption energies of water and ammonia, with no vibrations, against 6 from thermal desorption off single faces of TiO2 and MgO: 24% off on average (our mark is 25%), and 5 are too large in size; the changes between them are 40% off (mark 50%), and 6 of 6 go the right way. This met our marks.", "r²SCAN+rVV10's surface energies with water, against 7 measured on powders: 62% off on average (our mark is 25%), and 0 are too large in size; the changes between them are 92% off (mark 50%), and 13 of 17 go the right way. This missed our marks.", "The crystals' ionisation energies in HSE06, one-shot or self-consistent, against 9 from photoemission on oxides and GaN: 7% off on average (our mark is 10%), and 3 are too large in size; the changes between them are 71% off (mark 50%), and 24 of 27 go the right way. This missed our marks.", "A search with twice the effort, from another seed, found a lower form, by over 0.02 J/m², in 3 of 34 films with an ending or moved ions that keep their phase. The largest gain was 0.09 J/m², or 8% of their mean surface energy.", "The records give the forms so found, but a film with no such start may have missed as much.", "With hydrogen on the faces, the levels depend on which of several nearly tied arrangements is lowest. In 33 of our first 94 watered films with several forms, those within 0.1 eV of each other differed by over 0.5 eV in the vacuum's step, and by up to 1.9 eV, or 30% of an ionisation energy.", "In PBEsol, Quantum ESPRESSO's energies for each area differ from VASP's by 1.1% on average, in 82 of our bare films.", "On average over the 319 of our bare ZrO2 films that had both, one-shot HSE06 differs from self-consistent HSE06 by 0.2% in the energy for each area, +0.05 eV (+0.6%) in the ionisation energy and +0.12 eV (+2.4%) in the gap."], "doubts": ["Some of these results are doubtful; see the notes after them."], "thickness_at_the_crystal's_density_nm": 1.53, "r²SCAN+rVV10_phase": "Of the 42 bonds that its middle has as cut, it has broken 9, and it has made 5 new. As vectors they lie 0.84 Å from the crystal's. The coordination there is 6.7. So it has left its phase, as it was cut. Of the compound's crystals that we calculated, each turned and strained to fit, the nearest to its middle is monoclinic (P2₁/c), with the atoms a root-mean-square 0.17 Å off, and the next is non-polar orthorhombic (Pbcn), at 0.31 Å. That is no close fit.", "energies": {"about": "The film's energy over that of its crystal and the gases, for the area of its two faces, so it's their mean. The cell takes up 2 H2O, as free molecules at 0 K.", "excess_energy_J_per_m2": {"r²SCAN+rVV10": 0.638, "r²SCAN": 0.447, "PBEsol": 0.389, "LDA": 0.399, "one-shot HSE06": 0.389, "HSE06": 0.385, "spread_as_percent_of_the_main_value": 40}, "the_compound's_usual_phase": "monoclinic (P2₁/c)", "the_film's_energy_over_that_phase's_crystal_and_the_gases_meV_per_cation": {"r²SCAN+rVV10": 212.0, "r²SCAN": 174.0, "PBEsol": 160.3, "LDA": 150.8, "one-shot HSE06": 170.5, "HSE06": 169.6}, "its_own_crystal's_part_of_that_meV_per_cation": {"r²SCAN+rVV10": 34.8, "r²SCAN": 50.0, "PBEsol": 52.3, "LDA": 40.1, "one-shot HSE06": 62.4, "HSE06": 62.7}, "coverage": "3.75 × (H2O taken up) per nm²", "energy_of_the_change_from_the_bare_film_eV": {"for": "each (H2O taken up)", "r²SCAN+rVV10": -1.805, "r²SCAN": -1.632, "PBEsol": -1.64, "LDA": -2.163, "one-shot HSE06": -1.478, "HSE06": -1.484, "methods_agree_on_the_sign": "yes"}}, "r²SCAN+rVV10_stress": {"about": "The film's stress beyond its crystal's, as the mean of its two faces. It's positive where a face would shrink, and x is along the cell's first axis.", "excess_stress_N_per_m": {"xx": -2.94, "yy": 3.13, "xy": -0.79}}, "r²SCAN+rVV10_polarisation": {"the_crystal's_bound_charge_by_formal_charges": "0.91 e on each face of the cell (55 μC/cm²), positive on the bottom"}, "levels_eV": {"the_top's_vacuum_over_the_bottom's": {"r²SCAN+rVV10": 0.42, "r²SCAN": 0.42, "PBEsol": 0.42, "LDA": 0.43, "HSE06": 0.44}, "about_the_edges": "Against the vacuum beside each face. The film's own edges are its last filled and first empty levels, wherever in the film they lie.", "the_film's_own_edges": {"r²SCAN+rVV10": {"top": {"ionisation_energy": 7.11, "electron_affinity": 2.79}, "bottom": {"ionisation_energy": 6.69, "electron_affinity": 2.36}, "gap": 4.32}, "one-shot HSE06": {"top": {"ionisation_energy": 7.88, "electron_affinity": 2.33}, "bottom": {"ionisation_energy": 7.45, "electron_affinity": 1.9}, "gap": 5.55}, "HSE06": {"top": {"ionisation_energy": 7.85, "electron_affinity": 2.4}, "bottom": {"ionisation_energy": 7.42, "electron_affinity": 1.97}, "gap": 5.45}}}, "r²SCAN+rVV10_structure": {"about": "Coordinations are Hoppe's effective ones, with their weighted bond lengths. An anion's charge is Bader's, with its hydrogens'. A face's anions are those down to 1.2 Å under its outer layer of cations.", "space_group_within_0.05_A": "P1", "its_cut_leaves_two_like_faces": false, "the_crystal": {"coordination": 6.8, "bond_A": 2.148, "bader_charge_e": 2.68, "anions": ["4 O on 3 cations at 2.12 Å, -1.33 e", "4 O on 4 cations at 2.19 Å, -1.35 e"]}, "layers_of_cations_from_the_top": {"coordination": [6.1, 6.8, 6.7, 6.7, 6.7, 5.9], "bond_A": [2.119, 2.147, 2.144, 2.142, 2.141, 2.114], "bader_charge_e": [2.65, 2.68, 2.68, 2.68, 2.67, 2.66]}, "spacings_between_them_A": [2.614, 2.645, 2.644, 2.647, 2.637], "their_changes_from_the_crystal's_percent": [2.8, 4.1, 4.0, 4.1, 3.7], "each_face's_anions_and_any_foreign_ones_inside": {"top": ["1 O on 2 cations at 2.00 Å, -1.24 e", "1 O on 3 cations at 2.13 Å, -1.34 e", "2 OH on 2 cations at 2.18 Å, -0.69 e"], "bottom": ["1 O on 2 cations at 2.00 Å, -1.26 e", "1 O on 3 cations at 2.11 Å, -1.33 e", "2 OH on 2 cations at 2.19 Å, -0.68 e"]}, "cell_A": [[5.062, 0.0, 0.0], [0.0, 5.273, 0.0], [0.0, 0.0, 30.5]], "fractional_positions": {"H": "0.3994 0.3965 0.7708; 0.7475 0.8110 0.7697; 0.3477 0.3344 0.2437; 0.8527 0.6453 0.2292", "O": "0.8815 0.9338 0.7611; 0.4909 0.5349 0.7552; 0.3791 0.0867 0.7546; 0.9480 0.5033 0.7058; 0.4956 0.8856 0.6802; 0.9946 0.9773 0.6745; 0.5318 0.3620 0.6603; 0.0473 0.4131 0.6159; 0.5077 0.7941 0.5965; 0.0018 0.8764 0.5888; 0.4534 0.2603 0.5711; 0.9513 0.3215 0.5291; 0.4989 0.7039 0.5108; 0.0045 0.7846 0.5023; 0.5537 0.1653 0.4836; 0.0532 0.2304 0.4423; 0.5021 0.6125 0.4250; 0.9963 0.6944 0.4157; 0.4472 0.0710 0.3957; 0.9547 0.1376 0.3541; 0.5016 0.5290 0.3394; 0.0077 0.5998 0.3306; 0.5726 0.9767 0.3048; 0.0780 0.0636 0.2667; 0.4843 0.4517 0.2534; 0.9839 0.5544 0.2456", "Zr": "0.2141 0.7862 0.7275; 0.6879 0.2016 0.7171; 0.7903 0.6609 0.6446; 0.2892 0.0998 0.6286; 0.2108 0.5716 0.5570; 0.7115 0.0080 0.5427; 0.7923 0.4795 0.4703; 0.2918 0.9171 0.4561; 0.2133 0.3890 0.3836; 0.7131 0.8273 0.3691; 0.8077 0.2910 0.2936; 0.2664 0.7497 0.2863"}}, "notes_on_the_results": {"doubts": ["This film has left the phase that it was cut from, so its values are those of the lowest form that was found, and its energy for each area isn't that phase's surface energy. ", "The bare film leaves this phase, so the energy of the change from it includes that, and is only rough. "]}, "run_times": ["a crystal's r²SCAN+rVV10 relaxation in VASP, with steps from PET-MAD, 10 runs (12 to 24 atoms): 274 to 1,537 s each on 16 vCPUs (AMD EPYC, Intel Xeon).", "a search of the faces with the learned potential PET-MAD, 5 runs (36 to 42 atoms): 276 to 636 s each on 16 vCPUs (AMD EPYC, Intel Xeon).", "a film's r²SCAN+rVV10 relaxation in VASP, with steps from PET-MAD, 20 runs (36 to 42 atoms): 346 to 2,602 s each on 16 vCPUs (AMD EPYC, Intel Xeon).", "relaxations with the learned potential PET-MAD, 4 runs (36 to 42 atoms): 27 to 82 s each on 8 vCPUs (AMD EPYC, Intel Xeon).", "a film's single points in VASP, in r²SCAN+rVV10, r²SCAN, PBEsol and the LDA, with Bader's charges by critic2, 2 runs (36 to 42 atoms): 558 to 667 s each on 16 vCPUs (AMD EPYC, Intel Xeon).", "a film's one-shot HSE06 single point in VASP, after one in r²SCAN+rVV10, 2 runs (36 to 42 atoms): 386 to 393 s each on 16 vCPUs (AMD EPYC).", "a film's HSE06 single point in VASP, after one in r²SCAN+rVV10, 2 runs (36 to 42 atoms): 1,813 to 2,001 s each on 32 vCPUs (AMD EPYC).", "a crystal's single points in VASP, in r²SCAN+rVV10, r²SCAN, PBEsol and the LDA, with Bader's charges by critic2 (12 atoms): 222 s on 8 vCPUs (AMD EPYC).", "a crystal's one-shot HSE06 single point in VASP, after one in r²SCAN+rVV10, 3 runs (12 atoms): 152 to 197 s each on 8 vCPUs (AMD EPYC).", "a crystal's HSE06 single point in VASP, after one in r²SCAN+rVV10 (12 atoms): 718 s on 16 vCPUs (AMD EPYC).", "a crystal's single points in VASP, in r²SCAN+rVV10, r²SCAN, PBEsol and the LDA, with Bader's charges by critic2, 2 runs (12 atoms): 179 to 240 s each on 16 vCPUs (AMD EPYC).", "a crystal's HSE06 single point in VASP, after one in r²SCAN+rVV10, 2 runs (12 atoms): 1,148 to 1,197 s each on 32 vCPUs (AMD EPYC).", "a crystal's r²SCAN+rVV10 relaxation in VASP, with steps from PET-MAD, 2 runs (12 atoms): 330 to 446 s each on 8 vCPUs (Intel Xeon).", "a molecule's r²SCAN+rVV10 relaxation in VASP, and its single points in the other functionals (3 atoms): 457 s on 16 vCPUs (AMD EPYC)."]}